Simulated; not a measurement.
{"formula": "W4Mo4Cr", "space_group": "Fmmm", "property": "Bader charges", "method": {"name": "r²SCAN, with Bader's analysis of the density", "program": "our DFT code", "known_error": "In our tests on over 100 crystals, our DFT code's and VASP's mean charges of an element differed by 0.01 e in the median, and by about 0.3 e at most, in perchlorates, where our DFT code's match a calculation with all the electrons."}, "notes": ["A Bader charge is not an oxidation state: in a salt it's usually smaller, and in an alloy it also counts how the atoms share the space.", "Our own script averages the atoms' charges, and gives any maximum of the density on a bond between two like atoms of a non-metal or metalloid to those atoms.", "Electrons between the atoms, as in an electride, count as an atom's unless the density has a maximum there.", "The values leave out spin–orbit coupling.", "The remaining notes are on the crystal's structure and ground state.", "r²SCAN puts the magnetic metals Cr, Fe and Co too low in energy beside many of their compounds, so one that has been made can seem unstable, most of all where that element is among its competing phases."], "structure": {"cell": {"a": 4.423, "b": 9.395, "c": 13.304}, "sites": [["W", "8h", 0, 0.3354, 0], ["W", "8i", 0, 0, 0.3338], ["Mo", "16m", 0, 0.1661, 0.1646], ["Cr", "4a", 0, 0, 0]], "relaxed_in": "r²SCAN", "starting_structure": "a calculated one from the Alexandria database"}, "values": {"mean_charges_e": {"W": -0.17, "Mo": 0.08, "Cr": 0.39}, "mean_basin_volumes_Å3": {"W": 16.6, "Mo": 15.1, "Cr": 11.3}}, "ground_state": {"method": "r²SCAN", "program": "our DFT code", "energy_above_hull_meV_per_atom": 80, "magnetic_order": "none"}, "run_times": {"this_property": ["Our DFT code, r²SCAN single point with Bader charges (9 atoms, 648 k-points): 54 s on 4 vCPUs (AMD EPYC)."]}}